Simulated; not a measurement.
{"formula": "BaZn11", "space_group": "I4_1/amd", "property": "orbital make-up of the electronic states", "method": {"name": "r²SCAN, with Löwdin's projections of the states", "program": "our DFT code", "known_error": "In our tests on 61 crystals, our DFT code and VASP agreed within 0.05 eV on a centre and 1 point on a share nine times in ten, but another choice of orbitals often changes a share by 10 to 60% of itself, and typically moves a centre by 0.1 eV, or by 0.3 for an early metal's d and 0.7 for a metal's p."}, "notes": ["Our DFT code projects the states on free atoms' orbitals, made orthogonal by Löwdin's method, and our own script averages over energy, so counts and shares are approximate.", "A shell's centre is the mean energy of the middle 80% of its filled states, over all its element's atoms, and its marks are the means around their 10% and 90% points. Its count includes its share of the bonds, so a formally empty shell has one too.", "In our tests against measurement (in arXiv:1505.05245 and arXiv:2007.11150), r²SCAN put the d states of Zn and Cd 1.6 to 3.2 eV too high.", "Energies are from the Fermi level, and states are counted down to −17 eV. A shell may have gaps between its marks, so its centre is a mean and needn't be a level. Weight in a distant band can pull a mark far out, and the centre too.", "Densities of states are of both spins, and are converged to about 5%, except beside narrow peaks and in dips. Those at the Fermi level are averaged over about 0.1 eV, so beside a steep edge they take in its tail.", "The empty d shell of Ba is projected on for the shares, and not for the counts.", "The d shell of Ba is wide enough to take in part of the neighbours' states, so its weight at the Fermi level can be too high.", "These states are calculated without spin–orbit coupling, which would split Ba 5p."], "caution": "Some of these results are doubtful; see the notes after them.", "values": {"filled_shells": {"Ba 5p": {"electrons_per_atom": 6.0, "centre_eV": -13.42, "lower_mark_eV": -13.5, "upper_mark_eV": -12.5}, "Zn 3d": {"electrons_per_atom": 10.0, "centre_eV": -7.76, "lower_mark_eV": -8.4, "upper_mark_eV": -7.2}}, "states_at_the_fermi_level_per_eV_per_atom": 0.18, "mean_states_per_eV_per_atom_in_ranges_from_the_fermi_level": {"−1.5 to 0 eV": 0.3, "−0.3 to 0 eV": 0.19, "0 to 0.3 eV": 0.17, "0 to 1.5 eV": 0.25}, "shares_at_the_fermi_level_percent": {"Ba 5d": 23, "Zn 3d": 2, "the rest": 75}, "states_at_the_fermi_level_per_eV_per_atom_of_its_element": {"Ba 5d": 0.49, "Zn 3d": 0.004}}, "structure": {"origin_choice": 2, "cell": {"a": 10.703, "c": 6.905}, "sites": [["Ba", "4a", 0, 0.75, 0.125], ["Zn", "4b", 0, 0.25, 0.375], ["Zn", "8d", 0, 0, 0.5], ["Zn", "32i", 0.1243, 0.0427, 0.1854]], "relaxed_in": "r²SCAN", "starting_structure": "a calculated one from the Alexandria database"}, "ground_state": {"method": "r²SCAN", "program": "our DFT code", "energy_above_hull_meV_per_atom": 29, "magnetic_order": "none"}, "notes_on_the_results": {"notes": ["Within 1.5 eV of the Fermi level the density of states, per eV and atom and averaged over about 0.1 eV, is highest (0.44) at −1.10 eV. Within 1.5 eV of the Fermi level it is lowest (0.17) at +0.15 eV.", "The rest of the states lies in shells that aren't named, such as most elements' outer s, or in no orbital, as between the atoms. At the Fermi level it is so large that the named shells are a poor description. Most metals' empty p shells aren't projected on, so their neighbours' counts and shares take in part of that weight."]}, "run_times": {"this_property": ["Our DFT code, r²SCAN single point with density of states, 2 runs (24 atoms, 6×6×6 k-mesh, 12×12×12 k-mesh for the density of states): 85 s to 2.1 min each on 16 vCPUs (Intel Xeon).", "Of these, the runs added for the analysis of the shells (methods run: r²SCAN) used 34 vCPU-minutes.", "Of these, the runs added for the analysis of the Fermi level (methods run: r²SCAN) used 23 vCPU-minutes.", "A calculation may also rest on runs that weren't added for it."]}}